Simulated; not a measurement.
{"material": "amorphous SiO₂/largely crystalline HfO₂ with an oxide layer of 50% C and 50% Gd", "family": "dipole layers between amorphous silica and largely crystalline hafnia", "design": {"dopant": "Gd", "codopant": "C", "share": 50}, "added_cations_1e14_per_cm2": {"C": 3.63, "Gd": 3.63}, "method": "Learned potentials made this structure. NEP89 quenched the two films, and PET-MAD relaxed them, and then, with every mass set to 25 u, melted the middle of the stack at 5000 K, held it at 3200 K for 4.5 ps, cooled it to 1400 K in 9 ps and then to 100 K, and relaxed it. r²SCAN in VASP at 420 eV (PAW, Γ point, dipole correction) then relaxed it for up to 12 steps, towards 0.12 eV/Å. Atoms tagged 0 stayed where the potentials put them, and those tagged 2 moved as one body. A threshold shift is the vacuum step of a blank, which is the same stack with a layer of HfO₂, less this stack's. The learned potential is poor for open 4f shells, so it melted Y in place of Gd, and only the DFT relaxation tells the two apart. There Gd is trivalent, with its 4f electrons held in the core, so their levels are left out of the gap. In trials with C alone, no chain of bonds joined the silica to the hafnia in 12 of 16 cells. The shift of such a cell is that of two separate faces with the oxide between them, and not of a bonded gate stack. About half of the carbon was free CO₂. Our DFT code has no PAW file of Eu, Gd or Yb with 4f in the core, so VASP calculated these cells. The undoped ones are our DFT code's.", "check_against_measurements": "This method missed its check: for six elements, differences between mean shifts were 0.32 V off, where 0.25 was allowed and predicting no change gives 0.44. That supports a large change's direction, and not its size. The other quantities are unchecked. No measured shift was compared for C. Measured with Gd alone, in other stacks: about −0.35 V from a cap of unknown dose, though +0.11 V without the gate's silicon overlayer (Caraveo-Frescas et al., Applied Physics Letters, 2012).", "limits": "There is no silicon channel, gate metal or fixed charge, and the layer was put at the interface by hand. The potentials have no explicit long-range electrostatics. PET-MAD's energies favour large dipoles more than r²SCAN's do, so it probably exaggerates differences between layers. The slab's free faces can set its gap. The melt's height is fixed by an assumed volume for each oxide, which the added thickness mostly repeats.", "note": "This is one small glass. Its step scatters from glass to glass by 0.6 to 1.2 V, depending on the layer, so only the mean of many is a prediction. A state's shares are of its weight inside VASP's PAW spheres, and another division would give other shares.", "zero_of_the_shifts": "The blank only adds HfO₂ to HfO₂, which should shift nothing, yet its vacuum step lies 0.26 ± 0.05 V from that of the stack with no layer, for an unknown cause. So the zero of these shifts is unsure by about that much, and those from the blank were mostly more negative than the measured ones.", "threshold_shift_of_all_cells_V": {"mean": -0.53, "standard_error": 0.09, "cells": 125, "mean_from_the_stack_with_no_layer": -0.276}, "r2SCAN": {"vacuum_step_hafnia_less_silica_eV": 1.02, "slab_gap_eV": 2.911, "highest_filled_state_shares": {"O": 0.9, "Si": 0.0, "Hf": 0.06, "Gd": 0.05, "C": 0.0}, "lowest_empty_state_shares": {"O": 0.55, "Si": 0.42, "Hf": 0.0, "Gd": 0.03, "C": 0.01}, "threshold_shift_V": -1.904, "largest_force_left_eV_per_angstrom": 0.282, "dopants": {"C": {"effective_coordination_number": 2.49, "oxygen_bond_angstrom": 1.23, "share_of_its_oxygens_on_Si": 0.0, "share_of_its_oxygens_on_Hf": 0.2}, "Gd": {"effective_coordination_number": 4.45, "oxygen_bond_angstrom": 2.235, "share_of_its_oxygens_on_Si": 0.0, "share_of_its_oxygens_on_Hf": 0.57}}, "Si_O_Si_bridges": 48, "oxygens_on_one_Si": 0, "O_O_bonds": 0}, "structure_from_the_learned_potentials": {"cell_angstrom": [10.5, 10.5, 30.0], "elements": "O Si O O O O Si O O O Si O O Si O O Si Si Si O O Si O O O Si Si O Si O O O Si O O Si Si O O Si O Si O Si O O O O Si Si O O Si O O Si O O Si O O O O O O O Si O O O Si O O O Hf O O O O O Hf O O Hf O O Hf O O O Hf O O O Hf O O O Hf O Hf O O O O O O O O O O O Hf O O Hf Hf Hf O O Hf O O Hf Hf Hf Hf Hf Hf Hf O O O Hf Hf Hf O O O O O O Hf O Gd O C O O O O O Gd O Gd O C O O O C O C O O Gd", "tags": "0100100010110011011101001011001101001001100010000001001000010111011011111122122211121122122121122121112221121222221121222221212221111111211112121111111111111111111111", "positions_angstrom": [[7.891, 5.193, 6.457], [9.338, 1.791, 10.528], [6.822, 0.282, 8.187], [1.609, 0.13, 8.138], [1.874, 1.56, 10.428], [0.536, 1.276, 6.016], [8.693, 3.921, 7.121], [8.406, 7.182, 8.158], [3.508, 8.992, 12.121], [0.491, 7.145, 8.051], [8.821, 4.685, 10.231], [7.812, 1.702, 10.009], [2.058, 3.404, 5.507], [9.74, 7.282, 9.097], [9.686, 6.09, 10.246], [7.067, 8.938, 10.072], [4.563, 2.6, 8.396], [2.365, 7.981, 11.538], [3.266, 5.102, 11.598], [7.301, 5.017, 10.738], [5.439, 8.671, 7.89], [9.966, 9.347, 11.337], [3.94, 5.146, 5.369], [1.858, 6.798, 5.778], [2.778, 7.777, 9.964], [4.308, 0.776, 6.067], [6.025, 5.967, 11.082], [0.909, 8.7, 11.836], [6.03, 9.64, 9.041], [7.02, 7.79, 5.984], [6.033, 9.778, 12.376], [3.953, 1.102, 12.051], [7.302, 1.797, 8.453], [9.839, 8.729, 9.834], [4.41, 7.724, 5.623], [0.564, 7.515, 6.454], [7.103, 8.698, 11.672], [9.622, 7.086, 5.827], [4.414, 2.258, 5.318], [3.171, 2.224, 11.145], [9.816, 0.498, 11.437], [1.221, 1.483, 8.94], [6.127, 2.892, 8.494], [3.434, 6.524, 6.104], [3.535, 4.717, 17.201], [3.928, 3.719, 7.441], [5.436, 10.142, 5.71], [4.317, 1.161, 7.659], [8.194, 6.815, 6.578], [3.628, 3.622, 5.852], [8.135, 2.38, 7.169], [2.513, 6.454, 12.218], [0.884, 2.815, 6.436], [3.536, 6.479, 7.714], [10.138, 1.55, 9.154], [1.424, 10.497, 6.516], [8.848, 4.271, 8.682], [2.868, 0.084, 5.779], [5.616, 8.594, 6.274], [9.464, 3.373, 11.042], [0.703, 9.109, 6.197], [6.571, 7.205, 11.989], [2.805, 3.577, 12.014], [4.839, 10.154, 10.046], [10.112, 3.799, 6.348], [4.098, 2.659, 9.92], [3.653, 6.554, 9.292], [1.507, 2.741, 7.953], [3.033, 5.219, 9.996], [8.639, 8.849, 12.18], [4.565, 10.132, 11.652], [5.228, 6.578, 9.786], [6.51, 2.061, 15.973], [1.422, 6.142, 19.003], [10.136, 0.58, 23.152], [8.389, 9.963, 22.865], [10.213, 0.842, 20.993], [6.637, 9.641, 24.677], [8.387, 7.24, 22.673], [8.384, 1.99, 22.666], [10.284, 4.847, 19.017], [3.128, 3.362, 20.808], [8.369, 5.935, 19.113], [4.886, 8.494, 24.254], [10.201, 6.11, 21.027], [7.963, 3.25, 18.764], [1.385, 8.496, 24.258], [1.385, 4.717, 22.868], [4.842, 1.029, 18.832], [4.885, 9.964, 22.862], [8.385, 3.241, 24.252], [6.645, 3.368, 20.854], [8.386, 4.715, 22.866], [1.483, 3.617, 18.944], [8.402, 7.251, 20.612], [3.137, 1.948, 24.621], [3.14, 7.2, 24.63], [6.91, 9.694, 17.323], [6.636, 5.829, 23.156], [3.192, 0.814, 20.979], [10.308, 10.214, 19.153], [1.464, 0.93, 19.011], [4.884, 4.716, 22.866], [6.632, 7.201, 24.625], [6.635, 1.949, 24.619], [3.163, 6.101, 20.957], [1.097, 5.128, 14.72], [4.882, 7.241, 22.67], [3.107, 8.603, 20.847], [4.884, 1.99, 22.666], [10.132, 1.947, 24.624], [1.385, 9.965, 22.865], [3.135, 0.58, 23.15], [1.382, 7.243, 22.675], [1.421, 8.901, 19.054], [8.332, 2.127, 20.504], [8.387, 8.493, 24.256], [3.086, 4.792, 19.272], [3.134, 9.642, 24.678], [1.382, 1.992, 22.668], [4.884, 3.241, 24.251], [10.137, 9.64, 24.681], [10.133, 7.198, 24.634], [1.355, 7.473, 20.514], [10.135, 5.831, 23.159], [1.361, 2.277, 20.515], [1.384, 3.243, 24.254], [6.638, 0.578, 23.15], [3.134, 5.831, 23.158], [6.485, 10.14, 19.144], [8.392, 0.553, 19.195], [10.016, 3.331, 20.461], [6.522, 0.831, 20.985], [6.638, 4.76, 19.319], [4.882, 7.524, 20.563], [4.873, 2.22, 20.591], [6.635, 4.389, 24.679], [6.565, 6.072, 21.026], [6.855, 8.546, 20.386], [9.887, 4.613, 17.165], [6.367, 4.794, 17.084], [10.135, 4.388, 24.682], [3.088, 10.022, 19.316], [3.134, 4.389, 24.681], [4.754, 2.69, 17.028], [9.534, 1.556, 16.485], [2.366, 1.834, 14.716], [4.384, 0.358, 15.889], [4.756, 8.666, 15.857], [4.802, 8.925, 19.08], [4.926, 6.217, 18.993], [9.976, 9.98, 17.128], [4.813, 6.344, 16.858], [9.868, 8.578, 20.311], [6.61, 10.446, 15.462], [2.735, 6.647, 15.33], [9.44, 0.295, 16.276], [4.87, 5.185, 11.938], [1.698, 1.047, 14.215], [3.132, 9.528, 17.158], [1.906, 5.876, 15.044], [3.032, 2.663, 15.201], [4.062, 9.664, 16.321], [4.888, 3.599, 19.054], [8.829, 10.344, 15.248], [8.254, 3.37, 16.658]]}, "structure_after_r2SCAN": {"cell_angstrom": [10.5, 10.5, 30.0], "elements": "O Si O O O O Si O O O Si O O Si O O Si Si Si O O Si O O O Si Si O Si O O O Si O O Si Si O O Si O Si O Si O O O O Si Si O O Si O O Si O O Si O O O O O O O Si O O O Si O O O Hf O O O O O Hf O O Hf O O Hf O O O Hf O O O Hf O O O Hf O Hf O O O O O O O O O O O Hf O O Hf Hf Hf O O Hf O O Hf Hf Hf Hf Hf Hf Hf O O O Hf Hf Hf O O O O O O Hf O Gd O C O O O O O Gd O Gd O C O O O C O C O O Gd", "tags": "0100100010110011011101001011001101001001100010000001001000010111011011111122122211121122122121122121112221121222221121222221212221111111211112121111111111111111111111", "positions_angstrom": [[7.891, 5.193, 6.457], [9.339, 1.79, 10.538], [6.822, 0.282, 8.187], [1.609, 0.13, 8.138], [1.874, 1.568, 10.422], [0.536, 1.276, 6.016], [8.693, 3.921, 7.121], [8.406, 7.182, 8.158], [3.509, 8.988, 12.047], [0.491, 7.145, 8.051], [8.83, 4.689, 10.235], [7.815, 1.715, 10.003], [2.058, 3.404, 5.507], [9.74, 7.282, 9.097], [9.702, 6.086, 10.232], [7.056, 8.937, 10.076], [4.563, 2.6, 8.396], [2.361, 7.975, 11.508], [3.277, 5.091, 11.602], [7.318, 5.049, 10.749], [5.439, 8.671, 7.89], [9.966, 9.337, 11.335], [3.94, 5.146, 5.369], [1.858, 6.798, 5.778], [2.753, 7.76, 9.929], [4.308, 0.776, 6.067], [6.024, 5.976, 11.089], [0.906, 8.677, 11.807], [6.03, 9.64, 9.041], [7.02, 7.79, 5.984], [6.028, 9.83, 12.33], [3.963, 1.104, 12.014], [7.302, 1.797, 8.453], [9.833, 8.728, 9.822], [4.41, 7.724, 5.623], [0.564, 7.515, 6.454], [7.103, 8.715, 11.683], [9.622, 7.086, 5.827], [4.414, 2.258, 5.318], [3.166, 2.232, 11.149], [9.816, 0.478, 11.399], [1.221, 1.483, 8.94], [6.127, 2.892, 8.494], [3.434, 6.524, 6.104], [3.069, 5.41, 16.283], [3.928, 3.719, 7.441], [5.436, 10.142, 5.71], [4.317, 1.161, 7.659], [8.194, 6.815, 6.578], [3.628, 3.622, 5.852], [8.135, 2.38, 7.169], [2.567, 6.468, 12.192], [0.884, 2.815, 6.436], [3.536, 6.479, 7.714], [10.138, 1.569, 9.152], [1.424, 10.497, 6.516], [8.848, 4.271, 8.682], [2.868, 0.084, 5.779], [5.616, 8.594, 6.274], [9.463, 3.376, 11.039], [0.703, 9.109, 6.197], [6.528, 7.234, 11.994], [2.804, 3.575, 12.022], [4.827, 10.162, 10.01], [10.112, 3.799, 6.348], [4.087, 2.664, 9.912], [3.646, 6.538, 9.292], [1.507, 2.741, 7.953], [3.037, 5.2, 9.995], [8.644, 8.816, 12.159], [4.547, 10.137, 11.614], [5.222, 6.565, 9.785], [5.999, 2.812, 15.098], [0.96, 6.822, 18.136], [9.65, 1.218, 22.256], [7.902, 10.602, 21.969], [9.73, 1.489, 20.104], [6.15, 10.28, 23.78], [7.901, 7.879, 21.776], [7.898, 2.629, 21.769], [9.818, 5.539, 18.196], [2.647, 4.011, 19.909], [7.881, 6.565, 18.291], [4.399, 9.133, 23.358], [9.722, 6.771, 20.136], [7.437, 3.903, 17.875], [0.899, 9.134, 23.361], [0.899, 5.356, 21.971], [4.357, 1.687, 17.96], [4.399, 10.603, 21.966], [7.899, 3.88, 23.355], [6.153, 4.015, 19.978], [7.9, 5.354, 21.969], [0.991, 4.301, 18.097], [7.906, 7.908, 19.745], [2.651, 2.587, 23.725], [2.654, 7.839, 23.734], [6.454, 10.322, 16.476], [6.15, 6.468, 22.26], [2.713, 1.467, 20.099], [9.814, 10.889, 18.297], [0.97, 1.599, 18.148], [4.397, 5.355, 21.97], [6.146, 7.84, 23.728], [6.149, 2.588, 23.723], [2.676, 6.746, 20.08], [0.461, 5.879, 14.008], [4.396, 7.88, 21.774], [2.617, 9.246, 19.967], [4.397, 2.629, 21.769], [9.646, 2.586, 23.728], [0.899, 10.604, 21.968], [2.649, 1.218, 22.254], [0.896, 7.882, 21.779], [0.923, 9.588, 18.208], [7.831, 2.79, 19.612], [7.901, 9.132, 23.36], [2.604, 5.459, 18.405], [2.648, 10.28, 23.781], [0.896, 2.631, 21.771], [4.398, 3.88, 23.355], [9.651, 10.279, 23.784], [9.647, 7.837, 23.737], [0.862, 8.138, 19.638], [9.649, 6.47, 22.263], [0.866, 2.94, 19.64], [0.898, 3.882, 23.357], [6.151, 1.217, 22.253], [2.648, 6.47, 22.262], [5.986, 10.788, 18.292], [7.894, 1.206, 18.321], [9.512, 3.973, 19.573], [6.024, 1.473, 20.091], [6.143, 5.432, 18.453], [4.382, 8.181, 19.696], [4.387, 2.884, 19.717], [6.149, 5.028, 23.783], [6.065, 6.733, 20.145], [6.352, 9.19, 19.492], [9.415, 5.391, 16.344], [5.935, 5.61, 16.269], [9.649, 5.027, 23.785], [2.584, 10.681, 18.468], [2.647, 5.028, 23.785], [4.19, 3.31, 16.18], [9.091, 2.354, 15.533], [1.394, 2.187, 14.509], [3.888, 1.115, 15.021], [4.182, 9.41, 14.99], [4.295, 9.582, 18.195], [4.408, 6.868, 18.151], [9.564, 10.782, 16.24], [4.342, 7.103, 16.025], [9.355, 9.221, 19.394], [6.165, 11.182, 14.645], [1.838, 7.52, 14.927], [9.017, 1.081, 15.376], [4.884, 5.167, 11.933], [0.978, 1.374, 13.785], [2.59, 10.334, 16.3], [1.142, 6.669, 14.516], [1.828, 3.038, 15.191], [3.525, 10.431, 15.456], [4.398, 4.27, 18.18], [8.4, 11.089, 14.347], [7.754, 4.194, 15.776]]}, "run_times": ["melt and quench of 2 cells with the learned potential PET-MAD, 64 runs (166 atoms): 3,452 to 7,091 s each on 4 vCPUs (AMD EPYC).", "r²SCAN relaxation in VASP, 126 runs (166 atoms): 1,033 to 8,499 s each on 16 vCPUs (AMD EPYC, Intel Xeon).", "HSE06 single point in VASP, 4 runs (166 atoms): 1,476 to 3,916 s each on 16 vCPUs (AMD EPYC)."]}